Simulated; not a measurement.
{"material": "amorphous Zr₀.₆Hf₀.₄O₂ on GaN", "family": "amorphous insulators on GaN and silicon carbide", "design": {"channel": "GaN", "host": "Zr", "guest": "Hf", "share": 0.4, "nitrogen": 0}, "what": "one periodic stack of amorphous Zr₀.₆Hf₀.₄O₂ and GaN(0001), with two interfaces", "formula": "Ga120Hf14Zr21H18N120O79", "method": "Quenched from the melt with the learned potential PET-MAD, and partly relaxed in r²SCAN with the channel's inner planes held. The barriers use this stack's line-up, HSE06 edges for the channel, and dielectric-dependent PBE0 edges for the vibrating glass. The channel is two mirrored halves, whose backs are capped with hydrogen and face each other across a gap.", "check_against_measurements": {"summary": "Barriers for holes were compared with 18 photoemission values from three groups, mostly of simple oxides on GaN. A change of insulator within one group's values was 0.63 eV off, against 1.03 eV for predicting no change, but among the metal oxides alone it was hardly better than predicting no change. Barriers for electrons failed the same check (1.6 eV off, no better than no change), and oxynitrides, the interface's own dipole and the other properties are unchecked.", "properties": {"barrier for holes": {"bar": "missed, with an error in a change of 0.63 eV, where 0.5 was allowed and predicting no change gives 1.03", "least_change_taken_as_resolved": "0.65 eV"}}, "failed": {"barrier for electrons": "an error in a change of 1.63 eV, against a bar of 0.50 and 1.60 for predicting no change"}}, "known_limit": "Against 12 measured cases on GaN and SiC, ten of this method's conduction edges were within about 0.8 eV, as often high as low. MgO's was about 3 eV too low, and that of an oxide of Al and Ti 1.5 eV too high. So a change in the barrier for electrons between insulators was no better than predicting none.", "caveats": ["By our own rule, a cell is partly crystallised if its cations' strongest Bragg peak is over half a perfect crystal's. Glassy ones have 0.15 to 0.4 of it, and some lie between.", "The hybrid's gaps of these glasses can miss those of real films by about 2 eV either way. Silica's is 9.9 eV against a measured 8.9 (Afanas'ev and Stesmans, 2000), and MgO's barriers on GaN are 2.3 eV for holes and 0.1 for electrons, against a measured 1.2 and 2.8 (Supardan and colleagues, 2019)."], "against_photoemission": "This very pair wasn't compared. In the check's ZrO₂ on GaN, the insulator's conduction edge over the channel's valence edge is 0.32 eV below one group's measured value, and the barrier for holes is 0.75 eV above one group's measured value. This design may miss by another amount.", "quench_ps": 13.8, "partly_crystallised": false, "strongest_bragg_peak_of_the_cations": 0.299, "barriers_ev": {"electrons": 1.4, "holes": 1.077}, "r2scan_gap_at_one_k_point_ev": 2.336, "largest_force_left_ev_angstrom": 0.069, "structure_from_learned_potential": {"lattice_angstrom": [[9.567, 5.524, 0.0], [-9.567, 5.524, 0.0], [0.0, 0.0, 44.535]], "sites_fractional": [["Ga", 0.0011, 0.498, 0.6317], ["Ga", 0.1667, 0.8296, 0.6311], ["Ga", 0.0033, 0.9993, 0.6272], ["Ga", 0.1663, 0.3301, 0.63], ["Ga", 0.3324, 0.6648, 0.6299], ["Ga", 0.3332, 0.165, 0.6291], ["Ga", 0.4987, 0.4977, 0.6279], ["Ga", 0.6677, 0.8294, 0.629], ["Ga", 0.5009, 0.9993, 0.6306], ["Ga", 0.6642, 0.3297, 0.6316], ["Ga", 0.8325, 0.6619, 0.6306], ["Ga", 0.8314, 0.1633, 0.6304], ["N", 0.1655, 0.6639, 0.6157], ["N", 0.3326, 0.9968, 0.6161], ["N", 0.1685, 0.167, 0.6145], ["N", 0.3319, 0.4989, 0.6151], ["N", 0.5007, 0.8316, 0.6161], ["N", 0.5006, 0.3309, 0.6153], ["N", 0.6683, 0.6637, 0.615], ["N", 0.8337, 0.9986, 0.6154], ["N", 0.6664, 0.1651, 0.6161], ["N", 0.8326, 0.4939, 0.6166], ["N", 0.0003, 0.8296, 0.6158], ["N", 0.9975, 0.3302, 0.6165], ["Ga", 0.1662, 0.6661, 0.572], ["Ga", 0.3331, 0.9992, 0.5721], ["Ga", 0.1674, 0.1674, 0.5712], ["Ga", 0.333, 0.5001, 0.5716], ["Ga", 0.4999, 0.8332, 0.572], ["Ga", 0.5005, 0.3328, 0.5716], ["Ga", 0.6675, 0.6665, 0.5714], ["Ga", 0.8333, 0.0003, 0.5716], ["Ga", 0.6667, 0.1668, 0.5721], ["Ga", 0.8332, 0.4987, 0.5725], ["Ga", 0.0002, 0.8321, 0.5718], ["Ga", 0.9996, 0.3333, 0.5723], ["N", 0.0, 0.5, 0.5573], ["N", 0.1667, 0.8333, 0.5573], ["N", 0.0, 0.0, 0.5573], ["N", 0.1667, 0.3333, 0.5573], ["N", 0.3333, 0.6667, 0.5573], ["N", 0.3333, 0.1667, 0.5573], ["N", 0.5, 0.5, 0.5573], ["N", 0.6667, 0.8333, 0.5573], ["N", 0.5, 0.0, 0.5573], ["N", 0.6667, 0.3333, 0.5573], ["N", 0.8333, 0.6667, 0.5573], ["N", 0.8333, 0.1667, 0.5573], ["Ga", 0.0, 0.5, 0.5134], ["Ga", 0.1667, 0.8333, 0.5134], ["Ga", 0.0, 0.0, 0.5134], ["Ga", 0.1667, 0.3333, 0.5134], ["Ga", 0.3333, 0.6667, 0.5134], ["Ga", 0.3333, 0.1667, 0.5134], ["Ga", 0.5, 0.5, 0.5134], ["Ga", 0.6667, 0.8333, 0.5134], ["Ga", 0.5, 0.0, 0.5134], ["Ga", 0.6667, 0.3333, 0.5134], ["Ga", 0.8333, 0.6667, 0.5134], ["Ga", 0.8333, 0.1667, 0.5134], ["N", 0.1667, 0.6667, 0.499], ["N", 0.3333, 1.0, 0.499], ["N", 0.1667, 0.1667, 0.499], ["N", 0.3333, 0.5, 0.499], ["N", 0.5, 0.8333, 0.499], ["N", 0.5, 0.3333, 0.499], ["N", 0.6667, 0.6667, 0.499], ["N", 0.8333, 1.0, 0.499], ["N", 0.6667, 0.1667, 0.499], ["N", 0.8333, 0.5, 0.499], ["N", 0.0, 0.8333, 0.499], ["N", 1.0, 0.3333, 0.499], ["Ga", 0.1667, 0.6667, 0.4551], ["Ga", 0.3333, 1.0, 0.4551], ["Ga", 0.1667, 0.1667, 0.4551], ["Ga", 0.3333, 0.5, 0.4551], ["Ga", 0.5, 0.8333, 0.4551], ["Ga", 0.5, 0.3333, 0.4551], ["Ga", 0.6667, 0.6667, 0.4551], ["Ga", 0.8333, 1.0, 0.4551], ["Ga", 0.6667, 0.1667, 0.4551], ["Ga", 0.8333, 0.5, 0.4551], ["Ga", 0.0, 0.8333, 0.4551], ["Ga", 1.0, 0.3333, 0.4551], ["N", 0.0, 0.5, 0.4407], ["N", 0.1667, 0.8333, 0.4407], ["N", 0.0, 0.0, 0.4407], ["N", 0.1667, 0.3333, 0.4407], ["N", 0.3333, 0.6667, 0.4407], ["N", 0.3333, 0.1667, 0.4407], ["N", 0.5, 0.5, 0.4407], ["N", 0.6667, 0.8333, 0.4407], ["N", 0.5, 0.0, 0.4407], ["N", 0.6667, 0.3333, 0.4407], ["N", 0.8333, 0.6667, 0.4407], ["N", 0.8333, 0.1667, 0.4407], ["Ga", 0.0, 0.5, 0.3967], ["Ga", 0.1667, 0.8333, 0.3967], ["Ga", 0.0, 0.0, 0.3967], ["Ga", 0.1667, 0.3333, 0.3967], ["Ga", 0.3333, 0.6667, 0.3967], ["Ga", 0.3333, 0.1667, 0.3967], ["Ga", 0.5, 0.5, 0.3967], ["Ga", 0.6667, 0.8333, 0.3967], ["Ga", 0.5, 0.0, 0.3967], ["Ga", 0.6667, 0.3333, 0.3967], ["Ga", 0.8333, 0.6667, 0.3967], ["Ga", 0.8333, 0.1667, 0.3967], ["N", 0.1667, 0.6667, 0.3824], ["N", 0.3333, 1.0, 0.3824], ["N", 0.1667, 0.1667, 0.3824], ["N", 0.3333, 0.5, 0.3824], ["N", 0.5, 0.8333, 0.3824], ["N", 0.5, 0.3333, 0.3824], ["N", 0.6667, 0.6667, 0.3824], ["N", 0.8333, 1.0, 0.3824], ["N", 0.6667, 0.1667, 0.3824], ["N", 0.8333, 0.5, 0.3824], ["N", 0.0, 0.8333, 0.3824], ["N", 1.0, 0.3333, 0.3824], ["H", 0.3333, 1.0, 0.3595], ["H", 0.1667, 0.1667, 0.3595], ["H", 0.3333, 0.5, 0.3595], ["H", 0.5, 0.8333, 0.3595], ["H", 0.6667, 0.6667, 0.3595], ["H", 0.6667, 0.1667, 0.3595], ["H", 0.8333, 0.5, 0.3595], ["H", 0.0, 0.8333, 0.3595], ["H", 1.0, 0.3333, 0.3595], ["Ga", 0.0025, 0.5022, 0.0046], ["Ga", 0.1678, 0.8341, 0.9998], ["Ga", 0.9985, 0.0012, 0.9989], ["Ga", 0.1617, 0.3342, 0.0002], ["Ga", 0.3365, 0.6711, 0.9996], ["Ga", 0.3314, 0.168, 0.9998], ["Ga", 0.4945, 0.4954, 0.9992], ["Ga", 0.6671, 0.8315, 0.9991], ["Ga", 0.5005, 0.0046, 0.9997], ["Ga", 0.6666, 0.3352, 0.0008], ["Ga", 0.8346, 0.6669, 0.0001], ["Ga", 0.8281, 0.1644, 0.0022], ["N", 0.1719, 0.6711, 0.0154], ["N", 0.3317, 0.0017, 0.014], ["N", 0.1644, 0.1678, 0.0136], ["N", 0.3303, 0.5011, 0.0138], ["N", 0.5036, 0.8381, 0.0137], ["N", 0.4973, 0.3335, 0.0147], ["N", 0.6639, 0.6621, 0.0135], ["N", 0.831, 0.9977, 0.0143], ["N", 0.6634, 0.1676, 0.0154], ["N", 0.8329, 0.5013, 0.0152], ["N", 0.0017, 0.8354, 0.014], ["N", 0.9975, 0.3314, 0.0159], ["Ga", 0.1685, 0.6683, 0.0588], ["Ga", 0.3333, 0.0003, 0.058], ["Ga", 0.1663, 0.1665, 0.0579], ["Ga", 0.333, 0.5003, 0.058], ["Ga", 0.501, 0.8343, 0.0578], ["Ga", 0.4995, 0.3336, 0.0583], ["Ga", 0.6662, 0.6659, 0.0578], ["Ga", 0.8331, 0.9991, 0.0581], ["Ga", 0.6659, 0.1666, 0.0587], ["Ga", 0.8324, 0.5002, 0.0588], ["Ga", 0.0006, 0.8339, 0.0579], ["Ga", 0.0001, 0.3325, 0.0592], ["N", 0.0, 0.5, 0.0727], ["N", 0.1667, 0.8333, 0.0727], ["N", 0.0, 0.0, 0.0727], ["N", 0.1667, 0.3333, 0.0727], ["N", 0.3333, 0.6667, 0.0727], ["N", 0.3333, 0.1667, 0.0727], ["N", 0.5, 0.5, 0.0727], ["N", 0.6667, 0.8333, 0.0727], ["N", 0.5, 0.0, 0.0727], ["N", 0.6667, 0.3333, 0.0727], ["N", 0.8333, 0.6667, 0.0727], ["N", 0.8333, 0.1667, 0.0727], ["Ga", 0.0, 0.5, 0.1166], ["Ga", 0.1667, 0.8333, 0.1166], ["Ga", 0.0, 0.0, 0.1166], ["Ga", 0.1667, 0.3333, 0.1166], ["Ga", 0.3333, 0.6667, 0.1166], ["Ga", 0.3333, 0.1667, 0.1166], ["Ga", 0.5, 0.5, 0.1166], ["Ga", 0.6667, 0.8333, 0.1166], ["Ga", 0.5, 0.0, 0.1166], ["Ga", 0.6667, 0.3333, 0.1166], ["Ga", 0.8333, 0.6667, 0.1166], ["Ga", 0.8333, 0.1667, 0.1166], ["N", 0.1667, 0.6667, 0.131], ["N", 0.3333, 1.0, 0.131], ["N", 0.1667, 0.1667, 0.131], ["N", 0.3333, 0.5, 0.131], ["N", 0.5, 0.8333, 0.131], ["N", 0.5, 0.3333, 0.131], ["N", 0.6667, 0.6667, 0.131], ["N", 0.8333, 1.0, 0.131], ["N", 0.6667, 0.1667, 0.131], ["N", 0.8333, 0.5, 0.131], ["N", 0.0, 0.8333, 0.131], ["N", 1.0, 0.3333, 0.131], ["Ga", 0.1667, 0.6667, 0.175], ["Ga", 0.3333, 1.0, 0.175], ["Ga", 0.1667, 0.1667, 0.175], ["Ga", 0.3333, 0.5, 0.175], ["Ga", 0.5, 0.8333, 0.175], ["Ga", 0.5, 0.3333, 0.175], ["Ga", 0.6667, 0.6667, 0.175], ["Ga", 0.8333, 1.0, 0.175], ["Ga", 0.6667, 0.1667, 0.175], ["Ga", 0.8333, 0.5, 0.175], ["Ga", 0.0, 0.8333, 0.175], ["Ga", 1.0, 0.3333, 0.175], ["N", 0.0, 0.5, 0.1893], ["N", 0.1667, 0.8333, 0.1893], ["N", 0.0, 0.0, 0.1893], ["N", 0.1667, 0.3333, 0.1893], ["N", 0.3333, 0.6667, 0.1893], ["N", 0.3333, 0.1667, 0.1893], ["N", 0.5, 0.5, 0.1893], ["N", 0.6667, 0.8333, 0.1893], ["N", 0.5, 0.0, 0.1893], ["N", 0.6667, 0.3333, 0.1893], ["N", 0.8333, 0.6667, 0.1893], ["N", 0.8333, 0.1667, 0.1893], ["Ga", 0.0, 0.5, 0.2333], ["Ga", 0.1667, 0.8333, 0.2333], ["Ga", 0.0, 0.0, 0.2333], ["Ga", 0.1667, 0.3333, 0.2333], ["Ga", 0.3333, 0.6667, 0.2333], ["Ga", 0.3333, 0.1667, 0.2333], ["Ga", 0.5, 0.5, 0.2333], ["Ga", 0.6667, 0.8333, 0.2333], ["Ga", 0.5, 0.0, 0.2333], ["Ga", 0.6667, 0.3333, 0.2333], ["Ga", 0.8333, 0.6667, 0.2333], ["Ga", 0.8333, 0.1667, 0.2333], ["N", 0.1667, 0.6667, 0.2476], ["N", 0.3333, 1.0, 0.2476], ["N", 0.1667, 0.1667, 0.2476], ["N", 0.3333, 0.5, 0.2476], ["N", 0.5, 0.8333, 0.2476], ["N", 0.5, 0.3333, 0.2476], ["N", 0.6667, 0.6667, 0.2476], ["N", 0.8333, 1.0, 0.2476], ["N", 0.6667, 0.1667, 0.2476], ["N", 0.8333, 0.5, 0.2476], ["N", 0.0, 0.8333, 0.2476], ["N", 1.0, 0.3333, 0.2476], ["H", 0.3333, 1.0, 0.2705], ["H", 0.1667, 0.1667, 0.2705], ["H", 0.3333, 0.5, 0.2705], ["H", 0.5, 0.8333, 0.2705], ["H", 0.6667, 0.6667, 0.2705], ["H", 0.6667, 0.1667, 0.2705], ["H", 0.8333, 0.5, 0.2705], ["H", 0.0, 0.8333, 0.2705], ["H", 1.0, 0.3333, 0.2705], ["Hf", 0.1286, 0.7044, 0.7677], ["O", 0.1719, 0.8235, 0.6731], ["O", 0.0512, 0.5033, 0.8592], ["O", 0.1748, 0.6672, 0.725], ["O", 0.9793, 0.9904, 0.9579], ["Hf", 0.9887, 0.2005, 0.7578], ["Zr", 0.5113, 0.1963, 0.9332], ["O", 0.019, 0.5076, 0.9637], ["O", 0.2853, 0.9574, 0.7216], ["O", 0.8357, 0.3584, 0.726], ["O", 0.1811, 0.676, 0.909], ["O", 0.3486, 0.4892, 0.902], ["Zr", 0.9081, 0.7494, 0.8626], ["O", 0.6369, 0.2247, 0.8964], ["O", 0.3636, 0.5184, 0.7202], ["O", 0.0719, 0.8837, 0.8397], ["Zr", 0.851, 0.9921, 0.6934], ["O", 0.3536, 0.1732, 0.8441], ["O", 0.8678, 0.2612, 0.7831], ["O", 0.4352, 0.4366, 0.7849], ["O", 0.1149, 0.1687, 0.8406], ["O", 0.4881, 0.6954, 0.7766], ["O", 0.6376, 0.3037, 0.6734], ["O", 0.3776, 0.7042, 0.9581], ["O", 0.38, 0.0026, 0.9031], ["Zr", 0.3641, 0.8486, 0.699], ["O", 0.3201, 0.202, 0.7278], ["O", 0.5033, 0.7147, 0.8369], ["O", 0.1406, 0.329, 0.9576], ["O", 0.018, 0.0662, 0.7266], ["O", 0.6072, 0.52, 0.7215], ["Hf", 0.2871, 0.3084, 0.9315], ["Zr", 0.8347, 0.3781, 0.8725], ["Zr", 0.9857, 0.6579, 0.6989], ["O", 0.4906, 0.7786, 0.7179], ["Hf", 0.9274, 0.8577, 0.755], ["O", 0.6495, 0.2707, 0.8405], ["Zr", 0.8512, 0.8384, 0.9324], ["O", 0.7439, 0.0166, 0.8523], ["O", 0.1476, 0.2233, 0.8973], ["Hf", 0.5092, 0.3147, 0.809], ["O", 0.6894, 0.8212, 0.6703], ["Hf", 0.3097, 0.4908, 0.7645], ["O", 0.6647, 0.7055, 0.9039], ["O", 0.1413, 0.3292, 0.7889], ["Hf", 0.312, 0.3274, 0.8634], ["O", 0.8644, 0.6824, 0.9586], ["O", 0.7425, 0.7425, 0.8424], ["Hf", 0.6482, 0.8215, 0.8686], ["Hf", 0.1811, 0.4877, 0.6964], ["Hf", 0.4151, 0.8058, 0.8089], ["O", 0.4819, 0.0161, 0.958], ["Zr", 0.9621, 0.3272, 0.9389], ["O", 0.5412, 0.0143, 0.7319], ["Zr", 0.4977, 0.6489, 0.9309], ["O", 0.2334, 0.6044, 0.7889], ["O", 0.4975, 0.9966, 0.8358], ["O", 0.6044, 0.2138, 0.7846], ["O", 0.026, 0.5138, 0.6739], ["O", 0.6717, 0.7989, 0.9578], ["Hf", 0.0659, 0.4261, 0.8165], ["O", 0.3343, 0.8744, 0.7761], ["Zr", 0.6916, 0.1898, 0.7047], ["O", 0.2379, 0.4492, 0.8447], ["Zr", 0.257, 0.6128, 0.872], ["O", 0.5023, 0.9977, 0.6723], ["Zr", 0.3469, 0.8437, 0.9307], ["O", 0.3326, 0.1453, 0.7883], ["O", 0.5003, 0.4969, 0.6692], ["O", 0.6868, 0.4843, 0.7932], ["O", 0.81, 0.1373, 0.6729], ["O", 0.8739, 0.9378, 0.8887], ["Zr", 0.1746, 0.0425, 0.7009], ["O", 0.9913, 0.0385, 0.7831], ["O", 0.647, 0.3301, 0.9603], ["O", 0.416, 0.2789, 0.902], ["O", 0.7591, 0.7617, 0.7805], ["O", 0.1778, 0.8102, 0.958], ["O", 0.8967, 0.2646, 0.8395], ["O", 0.0152, 0.0156, 0.6688], ["O", 0.7974, 0.0843, 0.7314], ["Zr", 0.4161, 0.0915, 0.7531], ["O", 0.4646, 0.7799, 0.899], ["Zr", 0.6251, 0.8938, 0.7498], ["O", 0.1633, 0.341, 0.6707], ["Zr", 0.603, 0.6265, 0.8055], ["O", 0.8957, 0.4574, 0.9148], ["O", 0.4516, 0.4791, 0.9574], ["Zr", 0.4896, 0.3373, 0.6995], ["O", 0.0122, 0.8445, 0.7148], ["O", 0.3272, 0.6674, 0.672], ["O", 0.7472, 0.8278, 0.7255], ["O", 0.4982, 0.4448, 0.8406], ["O", 0.6246, 0.9576, 0.7922], ["Hf", 0.476, 0.1156, 0.8662], ["Zr", 0.9561, 0.1321, 0.8699], ["O", 0.1127, 0.3766, 0.7357], ["Zr", 0.7044, 0.137, 0.8164], ["O", 0.8451, 0.6429, 0.6711], ["Hf", 0.0074, 0.6467, 0.9341], ["O", 0.9801, 0.5294, 0.793], ["O", 0.2769, 0.7461, 0.8422], ["O", 0.3281, 0.1715, 0.6705], ["O", 0.9232, 0.6255, 0.7461], ["O", 0.837, 0.5506, 0.8598], ["O", 0.3336, 0.1836, 0.9578], ["O", 0.966, 0.7687, 0.9064], ["Hf", 0.5647, 0.65, 0.701], ["O", 0.0859, 0.862, 0.7789], ["Zr", 0.8017, 0.4191, 0.7668], ["Zr", 0.1446, 0.04, 0.8111], ["O", 0.9135, 0.2484, 0.8972], ["O", 0.8219, 0.1792, 0.9614], ["O", 0.5702, 0.2542, 0.729]]}, "structure_after_r2scan": {"lattice_angstrom": [[9.567, 5.524, 0.0], [-9.567, 5.524, 0.0], [0.0, 0.0, 44.535]], "sites_fractional": [["Ga", 0.0019, 0.4998, 0.6318], ["Ga", 0.1679, 0.8319, 0.6311], ["Ga", 0.004, 0.0003, 0.6274], ["Ga", 0.167, 0.3324, 0.6299], ["Ga", 0.3338, 0.6669, 0.6302], ["Ga", 0.3339, 0.1666, 0.629], ["Ga", 0.4994, 0.4987, 0.6278], ["Ga", 0.668, 0.8304, 0.6285], ["Ga", 0.5014, 0.0002, 0.6308], ["Ga", 0.6648, 0.3301, 0.6317], ["Ga", 0.8335, 0.6639, 0.6304], ["Ga", 0.8317, 0.1645, 0.6305], ["N", 0.1667, 0.6657, 0.6158], ["N", 0.3339, 0.9986, 0.6161], ["N", 0.1688, 0.1685, 0.6146], ["N", 0.3329, 0.5008, 0.6152], ["N", 0.5012, 0.8331, 0.616], ["N", 0.5016, 0.3322, 0.6153], ["N", 0.6688, 0.6646, 0.6148], ["N", 0.8348, 0.0001, 0.6154], ["N", 0.6668, 0.1657, 0.6161], ["N", 0.8331, 0.4953, 0.6168], ["N", 0.0015, 0.8313, 0.6156], ["N", 0.9978, 0.3317, 0.6165], ["Ga", 0.1664, 0.6665, 0.5722], ["Ga", 0.3332, 0.9994, 0.5721], ["Ga", 0.1674, 0.1676, 0.5713], ["Ga", 0.333, 0.5004, 0.5716], ["Ga", 0.4997, 0.8334, 0.572], ["Ga", 0.5008, 0.333, 0.5717], ["Ga", 0.6675, 0.6665, 0.5714], ["Ga", 0.8335, 0.0006, 0.5716], ["Ga", 0.6666, 0.1668, 0.5722], ["Ga", 0.8333, 0.4988, 0.5726], ["Ga", 0.0004, 0.8325, 0.5718], ["Ga", 0.9995, 0.3335, 0.5724], ["N", 0.0, 0.5, 0.5573], ["N", 0.1667, 0.8333, 0.5573], ["N", 0.0, 0.0, 0.5573], ["N", 0.1667, 0.3333, 0.5573], ["N", 0.3333, 0.6667, 0.5573], ["N", 0.3333, 0.1667, 0.5573], ["N", 0.5, 0.5, 0.5573], ["N", 0.6667, 0.8333, 0.5573], ["N", 0.5, 0.0, 0.5573], ["N", 0.6667, 0.3333, 0.5573], ["N", 0.8333, 0.6667, 0.5573], ["N", 0.8333, 0.1667, 0.5573], ["Ga", 0.0, 0.5, 0.5134], ["Ga", 0.1667, 0.8333, 0.5134], ["Ga", 0.0, 0.0, 0.5134], ["Ga", 0.1667, 0.3333, 0.5134], ["Ga", 0.3333, 0.6667, 0.5134], ["Ga", 0.3333, 0.1667, 0.5134], ["Ga", 0.5, 0.5, 0.5134], ["Ga", 0.6667, 0.8333, 0.5134], ["Ga", 0.5, 0.0, 0.5134], ["Ga", 0.6667, 0.3333, 0.5134], ["Ga", 0.8333, 0.6667, 0.5134], ["Ga", 0.8333, 0.1667, 0.5134], ["N", 0.1667, 0.6667, 0.499], ["N", 0.3333, 1.0, 0.499], ["N", 0.1667, 0.1667, 0.499], ["N", 0.3333, 0.5, 0.499], ["N", 0.5, 0.8333, 0.499], ["N", 0.5, 0.3333, 0.499], ["N", 0.6667, 0.6667, 0.499], ["N", 0.8333, 1.0, 0.499], ["N", 0.6667, 0.1667, 0.499], ["N", 0.8333, 0.5, 0.499], ["N", 0.0, 0.8333, 0.499], ["N", 1.0, 0.3333, 0.499], ["Ga", 0.1667, 0.6667, 0.4551], ["Ga", 0.3333, 1.0, 0.4551], ["Ga", 0.1667, 0.1667, 0.4551], ["Ga", 0.3333, 0.5, 0.4551], ["Ga", 0.5, 0.8333, 0.4551], ["Ga", 0.5, 0.3333, 0.4551], ["Ga", 0.6667, 0.6667, 0.4551], ["Ga", 0.8333, 1.0, 0.4551], ["Ga", 0.6667, 0.1667, 0.4551], ["Ga", 0.8333, 0.5, 0.4551], ["Ga", 0.0, 0.8333, 0.4551], ["Ga", 1.0, 0.3333, 0.4551], ["N", 0.0, 0.5, 0.4407], ["N", 0.1667, 0.8333, 0.4407], ["N", 0.0, 0.0, 0.4407], ["N", 0.1667, 0.3333, 0.4407], ["N", 0.3333, 0.6667, 0.4407], ["N", 0.3333, 0.1667, 0.4407], ["N", 0.5, 0.5, 0.4407], ["N", 0.6667, 0.8333, 0.4407], ["N", 0.5, 0.0, 0.4407], ["N", 0.6667, 0.3333, 0.4407], ["N", 0.8333, 0.6667, 0.4407], ["N", 0.8333, 0.1667, 0.4407], ["Ga", 0.0, 0.5, 0.3967], ["Ga", 0.1667, 0.8333, 0.3967], ["Ga", 0.0, 0.0, 0.3967], ["Ga", 0.1667, 0.3333, 0.3967], ["Ga", 0.3333, 0.6667, 0.3967], ["Ga", 0.3333, 0.1667, 0.3967], ["Ga", 0.5, 0.5, 0.3967], ["Ga", 0.6667, 0.8333, 0.3967], ["Ga", 0.5, 0.0, 0.3967], ["Ga", 0.6667, 0.3333, 0.3967], ["Ga", 0.8333, 0.6667, 0.3967], ["Ga", 0.8333, 0.1667, 0.3967], ["N", 0.1667, 0.6667, 0.3824], ["N", 0.3333, 1.0, 0.3824], ["N", 0.1667, 0.1667, 0.3824], ["N", 0.3333, 0.5, 0.3824], ["N", 0.5, 0.8333, 0.3824], ["N", 0.5, 0.3333, 0.3824], ["N", 0.6667, 0.6667, 0.3824], ["N", 0.8333, 1.0, 0.3824], ["N", 0.6667, 0.1667, 0.3824], ["N", 0.8333, 0.5, 0.3824], ["N", 0.0, 0.8333, 0.3824], ["N", 1.0, 0.3333, 0.3824], ["H", 0.3333, 1.0, 0.3595], ["H", 0.1667, 0.1667, 0.3595], ["H", 0.3333, 0.5, 0.3595], ["H", 0.5, 0.8333, 0.3595], ["H", 0.6667, 0.6667, 0.3595], ["H", 0.6667, 0.1667, 0.3595], ["H", 0.8333, 0.5, 0.3595], ["H", 0.0, 0.8333, 0.3595], ["H", 1.0, 0.3333, 0.3595], ["Ga", 0.0032, 0.5024, 0.0042], ["Ga", 0.1682, 0.8341, 0.9996], ["Ga", 0.9989, 0.0012, 0.9988], ["Ga", 0.1627, 0.3343, 0.9999], ["Ga", 0.3368, 0.671, 0.9993], ["Ga", 0.3319, 0.1683, 0.9996], ["Ga", 0.4947, 0.4954, 0.9988], ["Ga", 0.667, 0.8313, 0.9989], ["Ga", 0.5008, 0.0043, 0.9998], ["Ga", 0.667, 0.3355, 0.0007], ["Ga", 0.8348, 0.6673, 0.9999], ["Ga", 0.8291, 0.1652, 0.0017], ["N", 0.1726, 0.6713, 0.0152], ["N", 0.3322, 0.002, 0.0139], ["N", 0.1651, 0.1682, 0.0136], ["N", 0.3311, 0.5014, 0.0136], ["N", 0.5038, 0.8378, 0.0137], ["N", 0.4977, 0.3339, 0.0146], ["N", 0.664, 0.6622, 0.0134], ["N", 0.8312, 0.998, 0.0141], ["N", 0.6643, 0.1678, 0.0152], ["N", 0.8337, 0.5018, 0.015], ["N", 0.0022, 0.8356, 0.014], ["N", 0.9984, 0.3317, 0.0157], ["Ga", 0.1687, 0.6683, 0.0587], ["Ga", 0.3331, 0.0004, 0.0579], ["Ga", 0.1663, 0.1667, 0.0578], ["Ga", 0.3331, 0.5003, 0.0578], ["Ga", 0.501, 0.8344, 0.0578], ["Ga", 0.4995, 0.3336, 0.0581], ["Ga", 0.6661, 0.6657, 0.0577], ["Ga", 0.833, 0.9992, 0.058], ["Ga", 0.666, 0.1666, 0.0586], ["Ga", 0.8326, 0.5003, 0.0587], ["Ga", 0.0007, 0.8339, 0.0578], ["Ga", 0.0001, 0.3326, 0.059], ["N", 0.0, 0.5, 0.0727], ["N", 0.1667, 0.8333, 0.0727], ["N", 0.0, 0.0, 0.0727], ["N", 0.1667, 0.3333, 0.0727], ["N", 0.3333, 0.6667, 0.0727], ["N", 0.3333, 0.1667, 0.0727], ["N", 0.5, 0.5, 0.0727], ["N", 0.6667, 0.8333, 0.0727], ["N", 0.5, 0.0, 0.0727], ["N", 0.6667, 0.3333, 0.0727], ["N", 0.8333, 0.6667, 0.0727], ["N", 0.8333, 0.1667, 0.0727], ["Ga", 0.0, 0.5, 0.1166], ["Ga", 0.1667, 0.8333, 0.1166], ["Ga", 0.0, 0.0, 0.1166], ["Ga", 0.1667, 0.3333, 0.1166], ["Ga", 0.3333, 0.6667, 0.1166], ["Ga", 0.3333, 0.1667, 0.1166], ["Ga", 0.5, 0.5, 0.1166], ["Ga", 0.6667, 0.8333, 0.1166], ["Ga", 0.5, 0.0, 0.1166], ["Ga", 0.6667, 0.3333, 0.1166], ["Ga", 0.8333, 0.6667, 0.1166], ["Ga", 0.8333, 0.1667, 0.1166], ["N", 0.1667, 0.6667, 0.131], ["N", 0.3333, 1.0, 0.131], ["N", 0.1667, 0.1667, 0.131], ["N", 0.3333, 0.5, 0.131], ["N", 0.5, 0.8333, 0.131], ["N", 0.5, 0.3333, 0.131], ["N", 0.6667, 0.6667, 0.131], ["N", 0.8333, 1.0, 0.131], ["N", 0.6667, 0.1667, 0.131], ["N", 0.8333, 0.5, 0.131], ["N", 0.0, 0.8333, 0.131], ["N", 1.0, 0.3333, 0.131], ["Ga", 0.1667, 0.6667, 0.175], ["Ga", 0.3333, 1.0, 0.175], ["Ga", 0.1667, 0.1667, 0.175], ["Ga", 0.3333, 0.5, 0.175], ["Ga", 0.5, 0.8333, 0.175], ["Ga", 0.5, 0.3333, 0.175], ["Ga", 0.6667, 0.6667, 0.175], ["Ga", 0.8333, 1.0, 0.175], ["Ga", 0.6667, 0.1667, 0.175], ["Ga", 0.8333, 0.5, 0.175], ["Ga", 0.0, 0.8333, 0.175], ["Ga", 1.0, 0.3333, 0.175], ["N", 0.0, 0.5, 0.1893], ["N", 0.1667, 0.8333, 0.1893], ["N", 0.0, 0.0, 0.1893], ["N", 0.1667, 0.3333, 0.1893], ["N", 0.3333, 0.6667, 0.1893], ["N", 0.3333, 0.1667, 0.1893], ["N", 0.5, 0.5, 0.1893], ["N", 0.6667, 0.8333, 0.1893], ["N", 0.5, 0.0, 0.1893], ["N", 0.6667, 0.3333, 0.1893], ["N", 0.8333, 0.6667, 0.1893], ["N", 0.8333, 0.1667, 0.1893], ["Ga", 0.0, 0.5, 0.2333], ["Ga", 0.1667, 0.8333, 0.2333], ["Ga", 0.0, 0.0, 0.2333], ["Ga", 0.1667, 0.3333, 0.2333], ["Ga", 0.3333, 0.6667, 0.2333], ["Ga", 0.3333, 0.1667, 0.2333], ["Ga", 0.5, 0.5, 0.2333], ["Ga", 0.6667, 0.8333, 0.2333], ["Ga", 0.5, 0.0, 0.2333], ["Ga", 0.6667, 0.3333, 0.2333], ["Ga", 0.8333, 0.6667, 0.2333], ["Ga", 0.8333, 0.1667, 0.2333], ["N", 0.1667, 0.6667, 0.2476], ["N", 0.3333, 1.0, 0.2476], ["N", 0.1667, 0.1667, 0.2476], ["N", 0.3333, 0.5, 0.2476], ["N", 0.5, 0.8333, 0.2476], ["N", 0.5, 0.3333, 0.2476], ["N", 0.6667, 0.6667, 0.2476], ["N", 0.8333, 1.0, 0.2476], ["N", 0.6667, 0.1667, 0.2476], ["N", 0.8333, 0.5, 0.2476], ["N", 0.0, 0.8333, 0.2476], ["N", 1.0, 0.3333, 0.2476], ["H", 0.3333, 1.0, 0.2705], ["H", 0.1667, 0.1667, 0.2705], ["H", 0.3333, 0.5, 0.2705], ["H", 0.5, 0.8333, 0.2705], ["H", 0.6667, 0.6667, 0.2705], ["H", 0.6667, 0.1667, 0.2705], ["H", 0.8333, 0.5, 0.2705], ["H", 0.0, 0.8333, 0.2705], ["H", 1.0, 0.3333, 0.2705], ["Hf", 0.1199, 0.7054, 0.7676], ["O", 0.1731, 0.8307, 0.673], ["O", 0.0485, 0.5073, 0.8588], ["O", 0.182, 0.6767, 0.7248], ["O", 0.9801, 0.9908, 0.9579], ["Hf", 0.9846, 0.2098, 0.7573], ["Zr", 0.5126, 0.1942, 0.9337], ["O", 0.02, 0.5088, 0.9635], ["O", 0.2906, 0.9653, 0.721], ["O", 0.8349, 0.3411, 0.7277], ["O", 0.1799, 0.6781, 0.909], ["O", 0.3506, 0.4866, 0.9015], ["Zr", 0.9052, 0.7562, 0.8631], ["O", 0.6365, 0.2311, 0.8965], ["O", 0.3648, 0.5253, 0.7204], ["O", 0.0693, 0.8932, 0.8407], ["Zr", 0.8491, 0.9912, 0.693], ["O", 0.3442, 0.1792, 0.8429], ["O", 0.8646, 0.2632, 0.784], ["O", 0.4311, 0.4458, 0.7847], ["O", 0.1079, 0.1756, 0.84], ["O", 0.4782, 0.7003, 0.7772], ["O", 0.6389, 0.303, 0.6734], ["O", 0.3769, 0.7026, 0.9579], ["O", 0.3855, 0.0033, 0.903], ["Zr", 0.3711, 0.8531, 0.7009], ["O", 0.3233, 0.2072, 0.7274], ["O", 0.4995, 0.7223, 0.8365], ["O", 0.143, 0.3287, 0.9574], ["O", 0.0187, 0.0716, 0.7264], ["O", 0.6068, 0.5201, 0.7214], ["Hf", 0.2869, 0.3061, 0.9307], ["Zr", 0.8305, 0.3835, 0.8729], ["Zr", 0.9927, 0.6693, 0.6981], ["O", 0.502, 0.785, 0.7183], ["Hf", 0.9295, 0.8777, 0.7553], ["O", 0.6422, 0.2789, 0.8409], ["Zr", 0.8507, 0.8403, 0.9323], ["O", 0.7385, 0.0174, 0.8519], ["O", 0.1439, 0.2271, 0.897], ["Hf", 0.5071, 0.3249, 0.8083], ["O", 0.6877, 0.8233, 0.6696], ["Hf", 0.3049, 0.4986, 0.7646], ["O", 0.6643, 0.7065, 0.9034], ["O", 0.1374, 0.3371, 0.7885], ["Hf", 0.3056, 0.334, 0.8626], ["O", 0.863, 0.6831, 0.9586], ["O", 0.7394, 0.7464, 0.8415], ["Hf", 0.6441, 0.8233, 0.8683], ["Hf", 0.1839, 0.4943, 0.6963], ["Hf", 0.4089, 0.8163, 0.8091], ["O", 0.4829, 0.015, 0.9582], ["Zr", 0.9655, 0.3297, 0.9384], ["O", 0.5383, 0.0127, 0.7328], ["Zr", 0.4977, 0.6476, 0.9305], ["O", 0.2252, 0.6106, 0.7894], ["O", 0.4896, 0.0073, 0.8361], ["O", 0.6037, 0.2247, 0.7847], ["O", 0.0282, 0.5202, 0.6738], ["O", 0.6706, 0.7988, 0.9576], ["Hf", 0.0573, 0.4284, 0.8163], ["O", 0.3233, 0.8798, 0.7767], ["Zr", 0.6866, 0.1817, 0.7052], ["O", 0.2356, 0.4561, 0.8442], ["Zr", 0.2547, 0.6188, 0.8714], ["O", 0.5033, 0.9976, 0.6724], ["Zr", 0.3473, 0.8436, 0.9305], ["O", 0.3306, 0.1513, 0.7876], ["O", 0.5015, 0.4982, 0.6689], ["O", 0.6827, 0.4972, 0.7922], ["O", 0.8094, 0.1374, 0.6728], ["O", 0.8703, 0.9389, 0.8884], ["Zr", 0.1771, 0.0473, 0.7011], ["O", 0.9966, 0.0525, 0.7828], ["O", 0.6489, 0.3302, 0.9603], ["O", 0.411, 0.2693, 0.9009], ["O", 0.7461, 0.7939, 0.7791], ["O", 0.1781, 0.8111, 0.958], ["O", 0.8878, 0.2689, 0.84], ["O", 0.0144, 0.0138, 0.669], ["O", 0.7941, 0.0771, 0.7318], ["Zr", 0.4169, 0.0956, 0.7533], ["O", 0.4624, 0.7777, 0.899], ["Zr", 0.6306, 0.886, 0.7521], ["O", 0.1649, 0.3481, 0.6704], ["Zr", 0.5996, 0.6357, 0.8051], ["O", 0.8968, 0.46, 0.915], ["O", 0.4527, 0.4781, 0.957], ["Zr", 0.4921, 0.3389, 0.6991], ["O", 0.0208, 0.8511, 0.7175], ["O", 0.3333, 0.673, 0.6723], ["O", 0.7535, 0.8247, 0.7238], ["O", 0.4936, 0.4516, 0.8401], ["O", 0.6141, 0.966, 0.7919], ["Hf", 0.4698, 0.129, 0.8669], ["Zr", 0.9491, 0.1343, 0.8696], ["O", 0.1123, 0.3831, 0.7352], ["Zr", 0.6956, 0.1423, 0.817], ["O", 0.8491, 0.6539, 0.671], ["Hf", 0.0064, 0.6486, 0.934], ["O", 0.971, 0.5301, 0.7928], ["O", 0.2728, 0.7544, 0.8428], ["O", 0.3289, 0.1744, 0.6702], ["O", 0.9232, 0.6132, 0.7435], ["O", 0.8358, 0.5575, 0.8606], ["O", 0.3349, 0.1839, 0.9577], ["O", 0.9667, 0.7731, 0.9067], ["Hf", 0.5674, 0.652, 0.7006], ["O", 0.0694, 0.8569, 0.7802], ["Zr", 0.7967, 0.4183, 0.7653], ["Zr", 0.1457, 0.0483, 0.8118], ["O", 0.9078, 0.2482, 0.8972], ["O", 0.826, 0.1816, 0.961], ["O", 0.5737, 0.2573, 0.7289]]}, "definitions": "The barrier for holes is the channel's valence edge less the insulator's, and that for electrons is the insulator's conduction edge less the channel's. By our own rule, the glass's valence edge passes over one filled level for every 20 anions, which in oxides usually puts it 0.2 to 0.7 eV under the highest, and with nitrogen can put it further. Its conduction edge passes over up to as many empty levels that are spread over fewer than ten atoms.", "run_times": ["r²SCAN and HSE06 on the channel's crystal (4 atoms): 11 s on 16 vCPUs (Intel Xeon).", "melt, quench and vibrations of the glass with PET-MAD, 6 runs (99 atoms): 1,718 to 1,877 s each on 4 vCPUs (AMD EPYC).", "r²SCAN relaxation of the glass in the DFT code, 6 runs (99 atoms): 141 to 843 s each on 16 vCPUs (AMD EPYC, Intel Xeon).", "levels of the glass in the DFT code, once with HSE06 and twice with dielectric-dependent PBE0, 6 runs (99 atoms): 269 to 452 s each on 16 vCPUs (AMD EPYC).", "melt and quench of the insulator on the channel with PET-MAD, 10 runs (282 atoms): 961 to 1,487 s each on 16 vCPUs (AMD EPYC).", "r²SCAN relaxation of the stack in the DFT code, 10 runs (372 atoms): 324 to 933 s each on 16 vCPUs (Intel Xeon)."]}